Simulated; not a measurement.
{"formula": "C18H10Br2Cl4N2", "space_group": "P2_1/c", "property": "relaxed structure and formation energy", "method": {"name": "r²SCAN+rVV10", "program": "dft", "known_error": "On molecular and organic crystals with hydrogen in our tests, none with a Hubbard U, it put 14 formation energies 0.1 eV per atom below their measured enthalpies, and made volumes 5% too small, on average. Its competing phases and elements may have used any of our builds. Put on one zero, their energies agreed within 0.13 meV per atom in nine of ten, but about one magnetic run in fifty ended in another state."}, "notes": ["The hull is built from a list of measured and predicted phases of these elements, in the same method. Most of those were relaxed by a learned potential and then loosely by DFT, which in a few left the potential's cell as it was.", "The formation energy leaves out zero-point energy, which matters with so much hydrogen, and in our tests those of compounds rich in N–H bonds lay 0.06 to 0.19 eV per atom below their measured enthalpies.", "The cohesive energy is relative to free atoms, and not to free molecules.", "An organic compound can lie far above the hull and still keep, since its bonds change only over high barriers.", "The groups are judged by their atoms' distances, and leave out bonds to metals.", "A label such as C1 counts that element's sites, in the structure's order.", "The formation energy is relative to graphite, H₂ molecules, N₂ molecules, solid Br₂ and Cl₂ molecules.", "Our list of phases has no other structure of this formula, so none was compared.", "In a crystal of molecules, the gap in r²SCAN+rVV10 was typically 35 to 45% narrower than by G₀W₀ in our tests."], "caution": "Some of these results are doubtful; see the notes after them.", "structure": {"cell": {"a": 4.294, "b": 9.185, "c": 23.306, "beta": 98.66}, "sites": [["C", "4e", -0.0169, 0.1468, 0.4875], ["C", "4e", 0.0588, 0.0551, 0.7281], ["C", "4e", 0.1023, 0.469, 0.171], ["C", "4e", 0.1902, 0.5504, 0.0518], ["C", "4e", 0.1742, 0.0982, 0.5376], ["C", "4e", 0.227, 0.5265, 0.2722], ["C", "4e", 0.3168, 0.5738, 0.1582], ["C", "4e", 0.4385, 0.6325, 0.2605], ["C", "4e", 0.4829, 0.6552, 0.2035], ["H", "4e", 0.0401, 0.5915, 0.8632], ["H", "4e", 0.112, 0.6348, 0.7624], ["H", "4e", 0.3484, 0.264, 0.8061], ["H", "4e", 0.4541, 0.7056, 0.0973], ["H", "4e", 0.43, 0.1962, 0.205], ["N", "4e", 0.3765, 0.6026, 0.1017], ["Br", "4e", 0.1549, 0.4956, 0.35], ["Cl", "4e", -0.0421, 0.1696, 0.9724], ["Cl", "4e", 0.4075, 0.221, 0.5799]], "relaxed_in": "r²SCAN+rVV10", "before_relaxation": {"source": "a measured one from the Crystallography Open Database", "space_group": "P2_1/c", "cell": {"a": 4.581, "b": 9.242, "c": 22.912, "beta": 95.06}, "sites": [["C", "4e", 0.023, 0.1452, 0.4883], ["C", "4e", 0.057, 0.0158, 0.7292], ["C", "4e", 0.087, 0.5033, 0.1708], ["C", "4e", 0.166, 0.5627, 0.0483], ["C", "4e", 0.188, 0.082, 0.5356], ["C", "4e", 0.209, 0.5648, 0.27], ["C", "4e", 0.287, 0.603, 0.1539], ["C", "4e", 0.407, 0.6651, 0.2543], ["C", "4e", 0.446, 0.6841, 0.1959], ["H", "4e", 0.0257, 0.5503, 0.8571], ["H", "4e", 0.072, 0.5859, 0.7593], ["H", "4e", 0.4205, 0.2478, 0.8152], ["H", "4e", 0.473, 0.686, 0.0869], ["H", "4e", 0.4859, 0.2197, 0.2172], ["N", "4e", 0.3347, 0.6281, 0.0947], ["Br", "4e", 0.142, 0.5428, 0.3499], ["Cl", "4e", 0.0565, 0.1734, 0.9758], ["Cl", "4e", 0.4378, 0.1876, 0.5777]]}}, "values": {"formation_energy_eV_per_atom": -0.009, "energy_above_hull_meV_per_atom": 298, "cohesive_energy_eV_per_atom": 5.01, "band_gap_eV": 2.73, "gap_is_direct": false, "least_direct_gap_eV": 2.83, "density_g_per_cm3": 2.03, "volume_Å3_per_atom": 12.62, "magnetic_order": "none", "covalent_groups_of_non_metals_per_formula_unit": {"C18H10Br2Cl4N2": 1}, "dimensions_of_bonding": 0, "is_polar": false, "nearest_neighbours_Å": {"H–N": 1.01, "C–H": 1.08, "C–C": 1.38, "C–N": 1.39, "C–Cl": 1.72, "C–Br": 1.91}, "neighbours": {"C1 and C5": "2 C at 1.39 to 1.40 Å (121 to 122° apart) and 1 Cl at 1.72 Å", "C2, C3, C8 and C9": "1 H at 1.08 Å and 2 C at 1.38 to 1.40 Å (C–C–C 119 to 121°)", "C4 and C7": "1 N at 1.39 to 1.40 Å and 2 C at 1.40 Å", "C6": "2 C at 1.38 and 1.39 Å (121° apart) and 1 Br at 1.91 Å", "H1, H2, H3 and H5": "1 C at 1.08 Å", "H4": "1 N at 1.01 Å, facing 1 Br at 3.29 Å (N–H···Br 151°, beyond van der Waals contact), with 1 Cl to the side at 2.49 Å (N–H···Cl 106°)", "N": "1 H at 1.01 Å and 2 C at 1.39 and 1.40 Å (C–N–C 124°)", "Br": "1 C at 1.91 Å", "Cl1 and Cl2": "1 C at 1.72 Å"}, "lowest_mixture_of_other_formulas": [{"formula": "C", "share_of_atoms": 0.5}, {"formula": "NH4(HCl)3Cl", "space_group": "R3c", "share_of_atoms": 0.222, "formation_energy_eV_per_atom": -0.674, "structure_is_by_analogy": true}, {"formula": "NH4Cl", "space_group": "P-43m", "share_of_atoms": 0.222, "formation_energy_eV_per_atom": -0.706, "structure_is_from": "the Materials Project"}, {"formula": "Br2", "share_of_atoms": 0.056}], "energy_above_that_mixture_meV_per_atom": 298}, "measured": ["Measured at an unlisted temperature: a = 4.581 Å, b = 9.242 Å, c = 22.912 Å and β = 95.06° (Inorganic Chemistry, 2012; COD 4331249). The relaxed volume is 6.0% smaller. In the measured cell, the relaxed fractional coordinates put the farthest atom 0.49 Å from its measured place. One C atom's 2 nearest C in the measured crystal lie at a mean of 1.35 Å, and in the relaxed one the same atoms lie at a mean of 1.39 Å. Either the calculation or the measurement may be at fault, since published coordinates are often much less sure than the cell."], "notes_on_the_results": {"notes": ["DFT reaches this structure both by itself and after a learned potential has taken the relaxation's first steps. No distortion of lower symmetry was looked for, except any that an order of spins or orbitals brings, so the crystal may be unstable against one.", "The crystal's relaxation moved far from the starting structure.", "Its volume ends 6% smaller and its cell's a ends 6% shorter than in the measured structure from which it began. The calculation leaves out thermal and zero-point expansion.", "The strongest bonds, judged by their lengths, form separate C₁₈H₁₀N₂Br₂Cl₄ groups, and the shortest contact between those is H–H at 2.53 Å. Between atoms other than H it is C–C at 3.12 Å.", "No moments survive from a start with parallel spins.", "The band gap is indirect, from the zone-boundary point k = (0.5, 0, 0) to Γ. The least direct gap lies at the zone-boundary point k = (0.5, 0, 0). Here k is in the reciprocal axes of the conventional cell."]}, "run_times": {"relaxation_and_ground_state": ["The learned potential PET-MAD, first guess at the structure, which DFT may not use (72 atoms): 33 s on 4 vCPUs (AMD EPYC).", "r²SCAN+rVV10 single point, 2 runs (72 atoms, 15 k-points, spin-polarised): 19 to 23 s each on 16 vCPUs (Intel Xeon).", "r²SCAN+rVV10 relaxation, 5 runs (72 atoms): from 13 s (12 k-points, 2 steps) to 59 s (15 k-points, 14 steps) on 16 vCPUs (Intel Xeon), summing to 2.8 min.", "r²SCAN+rVV10 single point with band energies, 3 runs (72 atoms, 12 k-points): from 12 s (bands at 27 k-points) to 36 s (bands at 39 k-points) on 16 vCPUs, summing to 73 s.", "Together these used 77 vCPU-minutes."]}}